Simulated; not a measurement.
{"formula": "SrNi2V2O8", "space_group": "I4_1cd", "property": "magnetic ordering temperature, exchange couplings and magnons", "method": {"name": "r²SCAN+U (U = 2.4 eV on Ni and 1 eV on V) fit to collinear orders' energies, with a classical Monte Carlo", "program": "The DFT code and UppASD 6.0.2", "known_error": "On oxides and fluorides with a U it was mostly too low, and came within a quarter of the measured ordering temperature for 7 of 9 in our first test but only 1 of 11 in a second, where it gave 0.1 to 2 times the measured one, and it was far too high for a ferromagnetic iodide."}, "notes": ["These values belong to the calculated collinear order, which may well not be the real one, and another order would have others.", "The couplings are from the energies of collinear orders, with the relaxed crystal held. 18 runs were made, in cells of up to 104 atoms. The k-meshes have 8 to 27 points.", "The magnons are from linear spin-wave theory without anisotropy.", "The Curie–Weiss temperature is much rougher than an ordering temperature, and can have the wrong sign where couplings compete.", "A coupling's neighbours are the number of such pairs that an atom of its first site has, on average.", "With the same couplings, quantum spins S would have mean-field and Curie–Weiss temperatures (S + 1)/S times as large as these classical ones.", "With a U the couplings and magnons may still be too strong. Classical spins order too low, which can hide that in the temperature.", "The remaining notes are on the crystal's structure and ground state.", "In our tests on oxides of divalent Mn or Ni, the gap in r²SCAN with a U was mostly too narrow, by up to 1.8 eV.", "r²SCAN+U can choose the wrong magnetic order, or give one to a crystal that really has none."], "caution": "Some of these results are doubtful; see the notes after them.", "values": {"neel_temperature_K": null, "mean_field_temperature_K": 64, "curie_weiss_temperature_K": -52, "model_keeps_the_order": true, "magnon_bandwidth_meV": 17, "fastest_magnon_speed_km_per_s": 4.6, "slowest_magnon_speed_km_per_s": 0.71, "mean_spins_with_what_they_induce_μB": {"Ni": 2.0}, "chief_couplings": [{"pair": "Ni–Ni", "distance_Å": 2.88, "neighbours": 2, "spins": "opposed", "J_meV": -8.1}, {"pair": "Ni–Ni", "distance_Å": 5.01, "neighbours": 2, "spins": "parallel", "J_meV": 0.48}, {"pair": "Ni–Ni", "distance_Å": 5.03, "neighbours": 2, "spins": "parallel", "J_meV": 0.09}, {"pair": "Ni–Ni", "distance_Å": 5.8, "neighbours": 1, "spins": "parallel", "J_meV": -0.14}, {"pair": "Ni–Ni", "distance_Å": 5.82, "neighbours": 2, "spins": "opposed", "J_meV": 0.2}, {"pair": "Ni–Ni", "distance_Å": 5.88, "neighbours": 2, "spins": "opposed", "J_meV": 0.16}, {"pair": "Ni–Ni", "distance_Å": 6.4, "neighbours": 2, "spins": "parallel", "J_meV": 0.13}, {"pair": "Ni–Ni", "distance_Å": 6.4, "neighbours": 2, "spins": "opposed", "J_meV": 0.1}, {"pair": "Ni–Ni", "distance_Å": 6.42, "neighbours": 2, "spins": "opposed", "J_meV": 0.1}, {"pair": "Ni–Ni", "distance_Å": 6.48, "neighbours": 2, "spins": "parallel", "J_meV": 0.12}, {"pair": "Ni–Ni", "distance_Å": 6.56, "neighbours": 2, "spins": "opposed", "J_meV": 0.09}]}, "structure": {"cell": {"a": 12.179, "c": 8.335}, "sites": [["Sr", "8a", 0, 0, 0], ["Ni", "16b", 0.1666, 0.17, 0.2809], ["V", "16b", 0.0797, 0.2592, 0.9097], ["O", "16b", 0.0037, 0.3521, 0.5035], ["O", "16b", 0.0015, 0.171, 0.3088], ["O", "16b", 0.1605, 0.3314, 0.7741], ["O", "16b", 0.1573, 0.1795, 0.0401]], "relaxed_in": "r²SCAN+U (U = 2.4 eV on Ni and 1 eV on V)", "starting_structure": "a measured one from the Crystallography Open Database"}, "ground_state": {"method": "r²SCAN+U", "program": "dft", "energy_above_hull_meV_per_atom": 0, "magnetic_order": "antiferromagnetic"}, "notes_on_the_results": {"notes": ["They are fitted to E = −Σ J e·e over pairs of unit vectors, so a positive J favours parallel spins. There are 11 couplings, out to 6.6 Å, which take in those of longer bonds. The fit misses the energies by 0.01 meV per spin, where those energies span 18 meV per spin.", "All of one atom's couplings add up to: Ni +16.4 meV. In such a sum each counts as positive where it favours this order. In the model, parallel spins lie 15 meV per spin above this order, with the structure held.", "In the model this order is stable against every small turn, so no spiral, canting or other order lies lower.", "In a classical Monte Carlo (UppASD) it orders at 8.2 K, against 64 K in mean field. Many other orders have almost the same energy, and the order in which the simulated sample began may only be frozen in, so the Monte Carlo's figure is an upper bound."]}, "run_times": {"this_property": ["r²SCAN+U single point, 18 runs (spin-polarised): from 37 s (52 atoms, 3×3×3 k-mesh) to 2.1 min (104 atoms, 9 k-points) on 16 vCPUs (AMD EPYC), summing to 21 min.", "UppASD, classical Heisenberg Monte Carlo temperature scan with the model's ground state and spin waves (8 spins and 84 couplings per cell, supercells of some thousands of spins): 18 s on 16 vCPUs (Intel Xeon).", "Together these used 5.6 vCPU-hours."]}}